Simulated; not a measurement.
{"formula": "CaAuIn2", "space_group": "Cmcm", "property": "dilute substitutional solute", "of": {"solute": "Sn"}, "method": {"name": "r²SCAN supercell, relaxed in a fixed cell and corrected for its strain", "program": "dft", "known_error": "In pure non-magnetic metals, plain r²SCAN missed 22 measured heats of solution by 0.13 eV on average and up to 0.5, 32 changes of volume by 0.6 Å³ and up to 3.8, with transition metals' the worst, and 18 bindings with a vacancy by 0.07 eV and up to 0.2, and all three heats at saturation were 0.3 to 0.7 eV too high; no compound was checked."}, "notes": ["One atom of Sn took the place of one of In or Au or Ca in a supercell of 48 atoms that repeats every 10.9 Å, and the atoms were relaxed in the fixed cell. Each of three unlike sites was calculated.", "The values leave out spin–orbit coupling."], "structure": {"cell": {"a": 4.581, "b": 10.864, "c": 7.6}, "sites": [["Ca", "4c", 0, 0.0749, 0.25], ["Au", "4c", 0, 0.7888, 0.25], ["In", "8f", 0, 0.3645, 0.0509]], "relaxed_in": "r²SCAN", "starting_structure": "a measured one from the Crystallography Open Database"}, "values": {"replaces": "In", "heat_of_solution_from_its_element_eV": -0.05, "chemical_potential_of_the_replaced_atom_for_that_heat_from_its_element_eV": -0.26, "heat_of_solution_at_saturation_eV": 0.14, "change_of_volume_Å3_per_solute_atom": 1.1}, "ground_state": {"method": "r²SCAN", "program": "dft", "energy_above_hull_meV_per_atom": 0, "magnetic_order": "none"}, "notes_on_the_results": {"notes": ["Its heat of solution on In is −0.05 eV, counted from grey Sn (space group Fd-3m), so dissolving it gives off heat. That is for the growth of the host that favours the solute most, with a chemical potential, counted from the element at 0 K, of −0.26 eV for In, in equilibrium with solid CaAuIn from the Materials Project. The heat would be 0.51 eV on Au and 0.57 eV on Ca, in the growth that favours each. So those differences needn't be site preferences. The Sn prefers the site of In to that of Ca by 0.66 eV where the host is grown poorest in In, and the site of In to that of Au by 0.38 eV where it is poorest in Au or Ca. At saturation the heat on In is 0.14 eV, with chemical potentials, counted from the elements at 0 K, of −0.01 eV for Sn and −0.08 eV for In, in equilibrium with solid CaIn₂ from the Materials Project, solid AuIn₂ from the Materials Project and solid CaAuSn from the Materials Project. The higher the heat at saturation, the less dissolves. r²SCAN puts grey tin about 0.1 eV too low beside the metal, which raises a heat that is counted from it.", "With the Sn on In, relaxing moves the nearest atoms: 3 Au by 0.01 Å inwards; 2 In by 0.04 Å outwards on average; 2 Ca by 0.01 Å inwards. The Sn ends 0.04 Å off the site, and as nearest neighbours has 3 Au at 2.85 Å, 2 In at 3.06 Å and 2 Ca at 3.29 Å. By the cell's stress and the host's bulk modulus, each atom of Sn would swell the crystal by 1.1 Å³, or 5% of a mean atom's volume. This state has no moments, and no run started with one on the solute.", "On Au the Sn would change the volume by +12.8 Å³, and has 6 In at 3.01 Å and 3 Ca at 3.15 to 3.37 Å. On Ca it would change the volume by +1.0 Å³, and has 3 Au at 2.90 to 3.42 Å and 10 In at 3.28 to 3.62 Å.", "No site between the atoms was calculated. Each cell was relaxed again after the Sn had been pushed 0.3 Å off its place, so that no symmetry could hold it. That gained no more than 0.02 eV. A lower form may still have been missed. Zero-point motion and the entropy of vibrations are left out."]}, "run_times": {"this_property": ["Choice of a supercell: 2 s on 16 vCPUs (AMD EPYC).", "r²SCAN single point, 6 runs: from 33 s (8 atoms, 864 k-points) to 2.8 min (48 atoms, 144 k-points) on 16 vCPUs (AMD EPYC), summing to 8.2 min.", "r²SCAN relaxation in a fixed cell, 9 runs (48 atoms, 16 k-points): from 30 s (4 steps) to 59 s (5 steps) on 16 vCPUs (AMD EPYC), summing to 7.0 min.", "Together these used 4.0 vCPU-hours.", "Its runs, timed or not, include those on the perfect crystal, but not any shared ones behind its elements' energies and its competing phases."]}}